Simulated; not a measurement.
{"formula": "VWAsP", "space_group": "Pmn2_1", "property": "plasma frequency and Fermi velocity", "method": {"name": "r²SCAN", "program": "The DFT code and BoltzTraP2 26.3.1", "known_error": "In our tests on 28 metals, its plasma frequencies missed the measured ones by 13% in the median and were mostly too high, most of all in the magnets Fe and FeSn, at 1.7 and 2.6 times the measured."}, "notes": ["BoltzTraP2 interpolated the bands from 650 irreducible k-points. The sums over the Fermi surface are at 300 K, without spin–orbit coupling, averaged over magnetic domains. The plasma frequency is Drude's, unscreened. All electrons are taken to have one mean free path λ, which isn't calculated. Correlations that make electrons heavier are left out.", "These are the figures of the magnetic order that is given, and can change much with that order.", "The remaining notes are on the crystal's structure and ground state.", "r²SCAN can give a metal moments that are too large, or that the real one lacks, and can choose the wrong order."], "structure": {"cell": {"a": 3.319, "b": 5.78, "c": 6.253}, "sites": [["V", "2a", 0, 0.2327, 0], ["W", "2a", 0, 0.7556, 0.1238], ["As", "2a", 0, 0.56, 0.7406], ["P", "2a", 0, 0.0524, 0.3865]], "relaxed_in": "r²SCAN", "starting_structure": "a calculated one, made by putting other elements into a structure from the Materials Project or the Crystallography Open Database and relaxing it with the learned potential PET-OMat"}, "values": {"plasma_frequency_eV": 1.68, "rms_fermi_velocity_1e5_m_per_s": 1.97, "resistivity_times_mean_free_path_1e-16_ohm_m2": 36.7, "lowest_plasma_frequency_eV": 1.55, "highest_plasma_frequency_eV": 1.85, "resistivity_times_mean_free_path_along_best_axis_1e-16_ohm_m2": 32.0, "resistivity_times_mean_free_path_along_worst_axis_1e-16_ohm_m2": 42.8}, "ground_state": {"method": "r²SCAN", "program": "dft", "energy_above_hull_meV_per_atom": 61, "magnetic_order": "antiferromagnetic"}, "notes_on_the_results": {"notes": ["The plasma frequency is 1.85 eV along a, 1.63 along b and 1.55 along c, with a root mean square of 1.68. On their own k-mesh, these sums have 0.42 states per eV and atom at the Fermi level.", "The resistivity times λ is 32.0 × 10⁻¹⁶ Ω m² along a, 36.8 along b and 42.8 along c, with a harmonic mean of 36.7."]}, "run_times": {"this_property": ["r²SCAN single point with band energies, 5 runs (16 atoms, 448 k-points, spin-polarised): from 54 s (bands at 96 k-points) to 2.5 min (bands at 650 k-points) on 16 vCPUs (AMD EPYC), summing to 8.1 min.", "BoltzTraP2, band interpolation and Boltzmann transport, 3 runs (16 atoms, 12 bands): from 6 s (96 irreducible k-points) to 10 s (650 irreducible k-points) on 4 vCPUs (AMD EPYC), summing to 23 s.", "Together these used 2.2 vCPU-hours."]}}